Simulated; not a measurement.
{"formula": "FeRh4Al3", "space_group": "P4/mmm", "property": "magnetic ground state among collinear orders", "method": {"name": "r²SCAN", "program": "dft", "known_error": "On metals of V to Ni other than oxides and halides in our tests, it told rightly whether a magnet has a net moment or is an antiferromagnet in 82 of 96, made strong magnets' net moments 14% too large on average, and gave moments to 13 of 22 that have no magnetic order. Its competing phases and elements may have used one too. Put on one zero, their energies agreed within 0.13 meV per atom in nine of ten, but about one magnetic run in fifty ended in another state."}, "notes": ["The moments are spins alone, and a site's is that within a sphere whose radius is about 0.4 of its atom's shortest bond.", "r²SCAN puts the magnetic metals Cr, Fe and Co too low in energy beside many of their compounds, so one that has been made can seem unstable, most of all where that element is among its competing phases.", "Plain r²SCAN's moments in the antiferromagnetic metals that we tested were about right where the measured ones are large, but 1 to 2 μB too high where those are about 2 μB or less. Plain r²SCAN also gives moments, small or large, to many metals that have no magnetic order."], "caution": "Some of these results are doubtful; see the notes after them.", "values": {"magnetic_order": "antiferromagnetic", "kind_of_order_is_decided_in_this_method": true, "net_moment_μB_per_formula_unit": 0.0, "site_moments_μB": {"Fe": [3.42, -3.42], "Rh": [0.31, -0.31]}, "list_of_orders": [{"order": "the ground state's order (spins opposed in none of the Fe–Fe pairs at 4.22 Å, all at 5.95 Å and none at 5.97 Å)", "energy_meV_per_magnetic_atom": -9.4}, {"order": "parallel spins", "energy_meV_per_magnetic_atom": 0}, {"order": "spins opposed in half of the Fe–Fe pairs at 4.22 Å, none at 5.95 Å and all at 5.97 Å", "energy_meV_per_magnetic_atom": 63}, {"order": "spins opposed in all of the Fe–Fe pairs at 4.22 Å, all at 5.95 Å and none at 5.97 Å", "energy_meV_per_magnetic_atom": 69}]}, "structure": {"cell": {"a": 4.216, "c": 5.965}, "sites": [["Fe", "1a", 0, 0, 0], ["Rh", "4i", 0, 0.5, 0.2506], ["Al", "1b", 0, 0, 0.5], ["Al", "1c", 0.5, 0.5, 0], ["Al", "1d", 0.5, 0.5, 0.5]], "relaxed_in": "r²SCAN", "starting_structure": "a calculated one from the Alexandria database"}, "ground_state": {"method": "r²SCAN", "program": "dft", "energy_above_hull_meV_per_atom": 6}, "notes_on_the_results": {"notes": ["By their coarse meshes of k-points, the list's energies can be several meV off.", "The crystal lies 6 meV per atom above another structure of this formula, one from our own calculations in space group Im-3m.", "Spins are parallel out to 4.22 Å, and opposed in 1/3 of the Fe–Fe pairs at 5.96 Å and in all at 7.30 Å. The spins form alternating (001) layers, 6.0 Å apart.", "This is the lowest state found from seven collinear starts. The list's distances and energies, per Fe, are from rougher runs with fewer k-points, on the structure relaxed from parallel spins. With the two compared states relaxed and with the full k-points, this state lies 22 meV per Fe below parallel spins. The list leaves out further states, from +78 up."]}}